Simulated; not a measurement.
{"formula": "LaGe", "space_group": "Pnma", "property": "barrier to an atom's migration", "of": {"atom": "Ge", "mechanism": "interstitial", "path": "the easiest"}, "method": {"name": "r²SCAN in a supercell, on paths from nudged elastic bands in the learned potential PET-OMat", "program": "The DFT code, with UPET 0.3.1 and ASE 3.30 for the paths", "known_error": ""}, "notes": ["The barrier is the least energy, above the lowest form of one isolated interstitial, at which the hops that were found join into an endless path. The energy to make the interstitial, its binding to other defects, and zero-point motion are left out.", "The supercell has 48 atoms and repeats every 10.5 Å, with the crystal's lattice held. The interstitial is neutral, since the crystal is a metal.", "The potential's own figures and the hops' lengths come from structures that the learned potential PET-OMat relaxed and DFT didn't. The potential was trained on PBE.", "The limiting hop is that of DFT's path, and needn't be the one that sets the potential's own barrier.", "PET-OMat takes no spins as input, and learned mostly from parallel ones.", "The search follows a limited number of forms and hops, and can miss a lower path.", "Fixed settings of the search for hops, unless a run says otherwise: BFGS relaxes the defect's forms to 0.015 eV/Å or for 150 steps, whichever comes first. Each hop is first relaxed halfway along, in up to 5 of the roomiest ways past the atoms in between. Only hops that may bear on a barrier, and a few more, get a band, by one of those ways. Another way gets one only if its middle lies below that band's top, so a lower way can be missed. A band starts with 5 to 9 images between its ends, and has springs of 1 eV/Å² and the improved tangent. FIRE moves it to 0.3 eV/Å or for 25 steps, and then, with its top image climbing and looser limits for the others, to 0.04 eV/Å or for 80 steps. A band that passes a resting place is split there. A top image that hasn't settled is then moved on its own, by BFGS. A hop is given up if its ends relax to other places, if over 0.12 eV/Å is left on its top image, or if an atom jumps over 2.2 Å between images. In a larger cell BFGS relaxes each form and saddle to 0.01 eV/Å or for 110 steps, with a saddle kept from moving along its unstable mode, or along its band if none is found. It counts as lost there if its fastest atom's distance to one of its 4 nearest neighbours changes by over 0.3 Å. Any band still running 120 minutes into the search is stopped, and so is any relaxation at 180 minutes.", "Fixed settings of the denser bands in PET-OMat: up to 12 hops that still have no saddle, and may decide the easiest path or the barrier that was asked for, get such bands from two starts, and keep the lower. Those have 7 to 35 images between their ends, whatever number the run has set, and springs of 5 eV/Å². FIRE moves them whole for up to 250 steps, and only then do their top images climb, by BFGS. They are given up 220 minutes into the search, and in this potential the search's other two limits on time are 180 minutes longer than usual.", "Fixed settings of DFT's correction of a hop: it takes up to 10 quasi-Newton steps, which start from the potential's force constants and move no atom over 0.2 Å. They end once the next is predicted to change the energy by under 0.02 eV, or 0.06 after the last that is allowed, and that change is added. A saddle whose first forces reach 0.15 eV/Å (rms) is also tested by a step off it, if any step is left.", "The remaining notes are on the crystal's structure and ground state.", "A real form can lie above another if it is made at high pressure or temperature. DFT can also misrank two forms, as r²SCAN puts rutile above anatase, and hcp Co above bcc."], "caution": "Some of these results are doubtful; see the notes after them.", "structure": {"cell": {"a": 8.495, "b": 4.147, "c": 6.13}, "sites": [["La", "4c", 0.1809, 0.25, 0.1169], ["Ge", "4c", 0.0359, 0.25, 0.6297]], "relaxed_in": "r²SCAN", "starting_structure": "a calculated one from the Materials Project"}, "values": {"barrier_eV": 0.53, "path_crosses_the_crystal": "along b", "hops_calculated_in_DFT": [{"between": "form B and form B", "length_Å": 3.13, "saddle_above_the_lowest_form_eV": 0.53}, {"between": "form A and form B", "atoms_move_by_Å": [2.08, 0.86], "saddle_above_the_lowest_form_eV": 0.54}, {"between": "form A and form D", "atoms_move_by_Å": [1.65, 1.46, 1.41], "saddle_above_the_lowest_form_eV": 0.57}, {"between": "form D and form D", "atoms_move_by_Å": [1.7, 0.98, 0.98], "saddle_above_the_lowest_form_eV": 0.65}], "neighbours_of_the_moving_atom": {"at_the_limiting_saddle": "2 Ge at 2.59 to 2.77 Å and 4 La at 2.68 to 3.12 Å", "nearest_other_atom_there": "Ge at 3.51 Å", "nearest_Ge_there_had_they_not_moved": "2.42 to 2.75 Å"}, "by_the_learned_potential_alone": {"barrier_without_size_correction_eV": 0.42, "energies_along_the_limiting_hop_without_size_correction_eV": [0.17, 0.26, 0.41, 0.44, 0.4, 0.44, 0.42, 0.28, 0.18], "limiting_hop_bows_by_Å": 0.0}}, "ground_state": {"method": "r²SCAN", "program": "dft", "energy_above_hull_meV_per_atom": 14, "magnetic_order": "antiferromagnetic", "kind_of_order_is_decided_in_this_method": false}, "notes_on_the_results": {"notes": ["As the potential relaxes it in this supercell, without DFT, the interstitial can rest in several forms. Form A is a pair of Ge atoms 2.32 Å apart, in place of one on a site of Ge. Form B, which is 0.17 eV higher, is at (0.39, 0.25, 0.38), with 2 Ge at 2.60 Å and 4 La at 2.78 Å. Form C, which is 0.35 eV higher, is at (0.15, 0.75, 0.07), with 2 Ge at 2.52 to 2.63 Å and 4 La at 2.73 to 3.05 Å. Form D, which is 0.36 eV higher, is a pair of Ge atoms 2.35 Å apart, in place of one on a site of Ge.", "The barrier isn't corrected for the strain between the defect and its periodic copies, which is often worth 0.1 eV. The potential's correction, from a cell of 288 atoms (20.3 Å), wasn't applied, since not every form and saddle could be followed into that cell.", "In the potential, and before any correction for the cell's size, the limiting hop has a resting place on the way, 0.05 eV below the saddle.", "The supercell's net moment is 2.3 μB with the interstitial at rest, and 1.2 at the saddle. Each was started from one pattern of spins, and other states of the spins or orbitals, which weren't searched, could shift the barrier.", "On the potential's interstitial and saddle, r²SCAN found forces of 0.09 eV/Å (rms). Relaxing them in r²SCAN moved atoms by up to 0.12 Å. That took 1 step for the interstitial and 1 step for the saddle.", "Of 39 candidate hops, the potential has a finished band for 24. The search dropped 13 of the 39 beforehand, for lying over about 5 eV halfway or for sliding to another resting place. With no correction for the cell's size, it has the limiting hop's top at 0.44 eV. The lowest hops that this calculation left to the potential are one from form B to form C, of 1.23 Å in the ac plane, with its top at 0.41 eV; one from form A to form B, in which 2 atoms move together, by 2.21 and 0.86 Å, at 0.44 eV; one from form B to form D, in which 2 atoms move together, by 1.71 and 0.98 Å, at 0.53 eV. Those with no finished band include one from form A to form A, in which 3 atoms move, by 2.10, 1.46 and 1.46 Å, whose roughly relaxed middle lies at 1.30 eV.", "By the potential alone, on structures that it relaxed and with its size corrections, joining hops into one network in the bc plane takes 0.17 eV more than its own easiest path. That path's saddle has no such correction, and can be 0.2 eV off, or more if it was lost in the larger cell by sliding towards a lower way.", "Joining hops into one network in all three directions takes 1.02 eV, by a calculation that rests partly on structures which only the potential relaxed.", "In the supercell the potential has 0.44 eV for the saddle that limits its own easiest path, and on the same structures, with no atom moved, a second potential, MACE-MPA-0, has 0.39 eV.", "The remaining notes are on the crystal's structure and ground state.", "The crystal lies 14 meV per atom above another structure of this formula, a measured one (COD 7222537) in space group Cmcm.", "The magnetic order is undecided, since the lowest states are too close to rank with confidence. Only some starts reach its moments, and DFT often gives such a metal moments that the real one lacks, so this one's may not be real."]}, "run_times": {"this_property": ["The learned potential PET-OMat, relaxations and nudged elastic bands for an interstitial's hops, then single points of the smaller cell in MACE-MPA-0 (49 atoms, at least 24 paths, minima and saddles relaxed again with 289 atoms): 27 min on 16 vCPUs (Intel Xeon).", "The learned potential PET-OMat, finite-difference Hessian to precondition DFT's steps, 5 runs (49 atoms): 17 to 25 s each on 4 vCPUs, summing to 1.7 min.", "r²SCAN single point, 10 runs (49 atoms, 48 k-points, spin-polarised): 16 to 32 min each on 16 vCPUs (Intel Xeon), summing to 4.1 h.", "Together these used 74 vCPU-hours."]}}